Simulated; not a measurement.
{"formula": "Co4CuAl5", "space_group": "P4/mmm", "property": "magnetic ground state among collinear orders", "method": {"name": "r²SCAN", "program": "dft", "known_error": "On metals of V to Ni other than oxides and halides in our tests, it told rightly whether a magnet has a net moment or is an antiferromagnet in 82 of 96, made strong magnets' net moments 14% too large on average, and gave moments to 13 of 22 that have no magnetic order. Its competing phases and elements may have used any of our builds. Put on one zero, their energies agreed within 0.13 meV per atom in nine of ten, but about one magnetic run in fifty ended in another state."}, "notes": ["The moments are spins alone, and a site's is that within a sphere whose radius is about 0.4 of its atom's shortest bond.", "A label such as Co1 counts that element's sites, in the structure's order.", "r²SCAN puts the magnetic metals Cr, Fe and Co too low in energy beside many of their compounds, so one that has been made can seem unstable, most of all where that element is among its competing phases.", "Plain r²SCAN's moments in the antiferromagnetic metals that we tested were about right where the measured ones are large, but 1 to 2 μB too high where those are about 2 μB or less. Plain r²SCAN also gives moments, small or large, to many metals that have no magnetic order."], "caution": "Some of these results are doubtful; see the notes after them.", "values": {"magnetic_order": "antiferromagnetic", "kind_of_order_is_decided_in_this_method": true, "net_moment_μB_per_formula_unit": 0.0, "site_moments_μB": {"Co1": [0.67, -0.67], "Co2": [0.54, -0.54]}, "list_of_orders": [{"order": "spins opposed in all of the Co2–Co2 pairs at 2.81 Å, all of the Co1–Co2 pairs at 2.83 Å, none of the Co1–Co1 pairs at 2.84 Å, none of the Co2–Co2 pairs at 2.84 Å and all of the Co1–Co1 pairs at 5.95 Å (0.2 to 0.6 μB on Co)", "energy_meV_per_magnetic_atom": -4.4}, {"order": "spins opposed in none of the Co1–Co1 pairs at 2.84 Å and all at 5.95 Å (0.6 μB on only half of the Co)", "energy_meV_per_magnetic_atom": -3.6}, {"order": "the ground state's order (spins opposed in none of the Co2–Co2 pairs at 2.81 Å, none of the Co1–Co2 pairs at 2.83 Å, half of the Co1–Co1 pairs at 2.84 Å, half of the Co2–Co2 pairs at 2.84 Å and all of the Co1–Co1 pairs at 5.95 Å)", "energy_meV_per_magnetic_atom": -2.6}, {"order": "parallel spins (0.2 to 0.6 μB on Co)", "energy_meV_per_magnetic_atom": 0}]}, "structure": {"cell": {"a": 2.838, "c": 14.507}, "sites": [["Co", "2g", 0, 0, 0.2054], ["Co", "2g", 0, 0, 0.4023], ["Cu", "1a", 0, 0, 0], ["Al", "1d", 0.5, 0.5, 0.5], ["Al", "2h", 0.5, 0.5, 0.1098], ["Al", "2h", 0.5, 0.5, 0.3047]], "relaxed_in": "r²SCAN", "starting_structure": "a calculated one from the Open Quantum Materials Database"}, "ground_state": {"method": "r²SCAN", "program": "dft", "energy_above_hull_meV_per_atom": 5}, "notes_on_the_results": {"notes": ["By their coarse meshes of k-points, the list's energies can be several meV off.", "Spins are opposed in 2/5 of the Co2–Co2 pairs at 2.84 Å and in half of the Co1–Co1 pairs at 2.84 Å.", "This is the lowest state found from 13 collinear starts. The list's distances and energies, per Co, are from rougher runs with fewer k-points, on the structure relaxed from parallel spins. With the two compared states relaxed and with the full k-points, this state lies 9.1 meV per Co below parallel spins. The order that is lowest in the list ends 2.6 meV per Co above this one. The list leaves out further states, from −1.9 up.", "In its magnetic order, a distortion strains the crystal by up to 0.9%, which is averaged out in the structure that is given."]}}